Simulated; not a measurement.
{"formula": "BaYCrO4", "space_group": "Pnma", "property": "relaxed structure and formation energy", "method": {"name": "r²SCAN+U (U = 1 eV on Cr)", "program": "dft", "known_error": "On oxides and halides with a U in our tests, it missed measured formation enthalpies by 0.03 eV per atom and volumes by 1% on average. Its competing phases and elements may have used any of our builds. Put on one zero, their energies agreed within 0.13 meV per atom in nine of ten, but about one magnetic run in fifty ended in another state."}, "notes": ["A learned potential took the relaxation's first steps, and DFT finished it. No distortion of lower symmetry was looked for, except any that an order of spins or orbitals brings, so the crystal may be unstable against one.", "The hull is built from a list of measured and predicted phases of these elements, in the same method. Most of those were relaxed by a learned potential and then loosely by DFT, which in a few left the potential's cell as it was.", "The energies of the metals with a U, and of O₂, F₂ and Cl₂, each have a shift that is fitted to measured formation enthalpies.", "A label such as Ba1 counts that element's sites, in the structure's order.", "The formation energy is relative to bcc Ba, hcp Y (ferromagnetic in r²SCAN, unlike the real metal; the moments lower that metal by about 40 meV per Y atom), Cr's fitted energy and O₂'s fitted energy.", "Our list of phases has no other structure of this formula, so none was compared.", "In our tests on oxides, the gap in r²SCAN with a U missed measured ones by 0.5 eV on average, and was about as often too wide as too narrow.", "r²SCAN+U can choose the wrong magnetic order, or give one to a crystal that really has none."], "structure": {"cell": {"a": 13.047, "b": 5.681, "c": 10.207}, "sites": [["Ba", "4c", 0.0837, 0.25, 0.1023], ["Ba", "4c", 0.2915, 0.25, 0.8254], ["Y", "4c", 0.0859, 0.25, 0.4856], ["Y", "4c", 0.3566, 0.25, 0.1916], ["Cr", "4c", 0.0347, 0.25, 0.7821], ["Cr", "4c", 0.3105, 0.25, 0.4761], ["O", "4c", 0.2116, 0.25, 0.3245], ["O", "4c", 0.4145, 0.25, 0.6191], ["O", "8d", 0.0043, 0.0106, 0.6423], ["O", "8d", 0.1109, -0.0007, 0.8709], ["O", "8d", 0.2198, 0.0136, 0.5617]], "relaxed_in": "r²SCAN+U (U = 1 eV on Cr)", "before_relaxation": {"source": "a guess, made by putting other elements into another crystal's structure, and relaxing or resizing it with learned potentials", "space_group": "Pnma", "cell": {"a": 13.118, "b": 5.68, "c": 10.233}, "sites": [["Ba", "4c", 0.0848, 0.25, 0.0984], ["Ba", "4c", 0.2898, 0.25, 0.8234], ["Y", "4c", 0.0868, 0.25, 0.4845], ["Y", "4c", 0.3568, 0.25, 0.192], ["Cr", "4c", 0.0349, 0.25, 0.7813], ["Cr", "4c", 0.3108, 0.25, 0.4766], ["O", "4c", 0.2133, 0.25, 0.3268], ["O", "4c", 0.4156, 0.25, 0.6203], ["O", "8d", 0.0054, 0.01, 0.6422], ["O", "8d", 0.1113, 0.0001, 0.8701], ["O", "8d", 0.2215, 0.012, 0.5616]]}}, "values": {"formation_energy_eV_per_atom": -3.158, "energy_above_hull_meV_per_atom": 0, "band_gap_eV": 1.79, "gap_is_direct": true, "least_direct_gap_eV": 1.79, "density_g_per_cm3": 6.01, "volume_Å3_per_atom": 13.51, "magnetic_order": "antiferromagnetic", "kind_of_order_is_decided_in_this_method": true, "net_moment_μB_per_formula_unit": 0.0, "dimensions_of_bonding": 3, "is_polar": false, "nearest_neighbours_Å": {"Cr–O": 1.87, "Y–O": 2.24, "Ba–O": 2.65}, "neighbours": {"Ba1": "12 O at 2.78 to 3.21 Å [BaO₁₂ cuboctahedron]", "Ba2": "11 O at 2.65 to 3.15 Å", "Y1 and Y2": "7 O at 2.24 to 2.39 Å", "Cr1": "5 O (1 at 1.87, 2 at 1.96 and 2 at 2.01 Å) [CrO₅ square pyramid]", "Cr2": "6 O (3 at 1.99, 1 at 2.01 and 2 at 2.05 Å) [CrO₆ octahedron, angles 85 to 95°]", "O1 and O5": "1 Cr at 1.99 to 2.01 Å, 2 Y at 2.24 to 2.34 Å and 3 Ba at 2.82 to 3.15 Å", "O2": "2 Cr at 1.87 and 1.99 Å (166° apart) and 4 Ba (1 at 2.65, 2 at 2.85 and 1 at 3.16 Å)", "O3": "1 Cr at 2.01 Å, 3 Y (1 at 2.30, 1 at 2.35 and 1 at 2.39 Å) and 2 Ba at 3.11 and 3.21 Å", "O4": "2 Cr at 1.96 and 2.05 Å (176° apart), 1 Y at 2.35 Å and 3 Ba (1 at 2.78, 1 at 2.79 and 1 at 2.92 Å)"}, "shortest_distances_of_other_pairs_Å": {"Y–Cr": 2.93, "Ba–Cr": 3.33, "Y–Y": 3.5, "Ba–Y": 3.63, "Cr–Cr": 3.83, "Ba–Ba": 3.92}, "lowest_mixture_of_other_formulas": [{"formula": "BaCr2O4", "space_group": "Pmmn", "share_of_atoms": 0.5, "formation_energy_eV_per_atom": -2.611, "structure_is_from": "the Materials Project"}, {"formula": "BaY2O4", "space_group": "Pnma", "share_of_atoms": 0.5, "formation_energy_eV_per_atom": -3.67, "structure_is_from": "the Materials Project"}], "energy_above_that_mixture_meV_per_atom": -17}, "notes_on_the_results": {"notes": ["Through its 12 O, Ba1 shares faces with 5 Ba, 3 Y and 6 Cr, and corners with 5 Ba, 6 Y and 1 Cr. Through its 11 O, Ba2 shares faces with 3 Ba, 4 Y and 4 Cr, edges with 3 Y and 1 Cr, and corners with 9 Ba and 2 Y. Through its 7 O, Y1 shares faces with 3 Ba and 1 Cr, edges with 2 Ba, 5 Y and 1 Cr, and corners with 4 Ba, 1 Y and 2 Cr. Through its 7 O, Y2 shares faces with 4 Ba and 1 Cr, edges with 1 Ba, 3 Y and 2 Cr, and corners with 4 Ba, 1 Y and 2 Cr. Through its 5 O, Cr1 shares faces with 4 Ba, edges with 1 Ba and 3 Y, and corners with 2 Y and 3 Cr (Cr–O–Cr 166 to 176°). Through its 6 O, Cr2 shares faces with 6 Ba and 2 Y, and corners with 1 Ba, 2 Y and 3 Cr (Cr–O–Cr 166 to 176°).", "The relaxed crystal is itself among the listed phases, one built by analogy with a form of BaYFeO₄.", "Occupations of the d shells' natural orbitals, out of 1 for each spin, with U = 1 eV on Cr: Cr1, majority 0.98 × 3, 0.31, 0.29 and minority 0.24, 0.21, 0.14 × 2, 0.11; Cr2, majority 0.98 × 2, 0.97, 0.31, 0.30 and minority 0.24 × 2, 0.12, 0.11 × 2.", "The band gap is direct, at the zone-boundary point k = (0.5, 0, 0). Here k is in the reciprocal axes of the conventional cell."]}, "run_times": {"relaxation_and_ground_state": ["The learned potential PET-OMat, first guess at the structure, which DFT may not use (56 atoms): 11 s on 4 vCPUs (AMD EPYC).", "r²SCAN+U single point, 52 runs (spin-polarised): from 10 s (56 atoms, 8 k-points, light settings) to 3.0 min (56 atoms, 60 k-points) on 16 vCPUs, summing to 32 min.", "r²SCAN+U single point (56 atoms, 8 k-points, light settings): 24 s on 4 vCPUs (Intel Xeon).", "r²SCAN+U relaxation, 3 runs (56 atoms, 16 k-points, spin-polarised): from 38 s (6 steps) to 68 s (5 steps) on 16 vCPUs, summing to 2.8 min.", "r²SCAN+U single point with band energies, 2 runs (56 atoms, 60 k-points, spin-polarised): 2.1 min (bands at 5 k-points) and 2.7 min (bands at 41 k-points) on 16 vCPUs (Intel Xeon).", "Together these used 11 vCPU-hours."]}}